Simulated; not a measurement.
{"formula": "CH4MoN2O4", "space_group": "P2/c", "property": "band gap", "method": {"name": "HSE06, without phonons or spin–orbit coupling, but for the values that name the coupling", "program": "dft"}, "notes": ["HSE06's band edges were sought on its k-mesh, at points where the ground state's bands lie at or near their edges, and where its own levels pointed to a narrower gap. So a place that symmetry doesn't fix is usually taken from those bands, and is only rough.", "Coordinates of k are in the reciprocal axes of the conventional cell."], "values": {"band_gap_eV": 4.24, "gap_type": "indirect", "valence_top_at": "zone-boundary point k = (0, 0.5, 0)", "conduction_bottom_at": "zone-boundary point k = (0.5, 0.5, 0)", "least_direct_gap_eV": 4.36, "least_direct_gap_at": "near k = (0.26, 0.5, −0.13)", "band_gap_with_spin_orbit_eV": 4.22}, "structure": {"cell": {"a": 7.481, "b": 7.325, "c": 12.967, "beta": 91.51}, "sites": [["Mo", "2e", 0, 0.02, 0.25], ["Mo", "4g", 0.3292, 0.2542, 0.6602], ["C", "2f", 0.5, 0.1356, 0.25], ["C", "4g", 0.1742, 0.3098, 0.8997], ["O", "2f", 0.5, 0.6244, 0.25], ["O", "2f", 0.5, 0.9604, 0.25], ["O", "4g", 0.1274, 0.162, 0.3261], ["O", "4g", 0.1625, 0.0595, 0.6479], ["O", "4g", 0.1682, 0.2279, 0.8124], ["O", "4g", 0.205, 0.4433, 0.6263], ["O", "4g", 0.4473, 0.2077, 0.5526], ["N", "4g", 0.1439, 0.2181, 0.9862], ["N", "4g", 0.2111, 0.4874, 0.905], ["N", "4g", 0.4688, 0.2268, 0.1627], ["H", "4g", 0.1498, 0.0806, 0.9859], ["H", "4g", 0.1555, 0.2826, 0.0549], ["H", "4g", 0.2049, 0.4507, 0.4747], ["H", "4g", 0.1886, 0.4329, 0.3424], ["H", "4g", 0.4868, 0.1642, 0.0941], ["H", "4g", 0.4818, 0.3641, 0.1637]], "relaxed_in": "r²SCAN+rVV10", "starting_structure": "a measured one from the Crystallography Open Database"}, "ground_state": {"method": "r²SCAN+rVV10", "program": "dft", "energy_above_hull_meV_per_atom": 21, "band_gap_eV": 3.22, "magnetic_order": "none"}, "notes_on_the_results": {"notes": ["The gap with spin–orbit coupling is HSE06's, less the 0.02 eV that the coupling takes from the gap in r²SCAN on this structure."], "on_the_method": {"known_error": "In our tests on 35 oxides of early transition metals to which it gave over 4 eV, HSE06's gap was always wider than the measured one, mostly an edge of absorption, by 1.0 eV on average."}}, "run_times": {"this_property": ["HSE06 single point with band energies (72 atoms, 8 k-points, bands at 5 k-points): 28 s on 32 vCPUs (AMD EPYC).", "r²SCAN single point, 2 runs (72 atoms): 10 s (18 k-points) and 17 s (60 k-points) on 16 vCPUs (AMD EPYC).", "r²SCAN single point with band energies, 3 runs (72 atoms, 18 k-points): from 13 s (bands at 11 k-points) to 23 s (bands at 38 k-points) on 16 vCPUs (AMD EPYC), summing to 58 s.", "r²SCAN+SOC single point with band energies (72 atoms, 18 k-points, with a search for the band edges over many further k-points): 44 s on 16 vCPUs (AMD EPYC).", "Together these used 49 vCPU-minutes.", "Of these, the runs added for a study of the band edges with spin–orbit coupling (methods run: r²SCAN, r²SCAN+SOC) used 34 vCPU-minutes.", "A calculation may also rest on runs that weren't added for it."]}}